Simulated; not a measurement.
{"formula": "In7GaO12", "space_group": "C2/c", "property": "point defect", "of": {"defect": "interstitial H"}, "method": {"name": "r²SCAN supercell at one k-point, searched from several starting structures in PBEsol, corrected for its size, and set against HSE06's band edges", "program": "VASP 6.6.1, with our DFT code for the band edges and the permittivity, and pydefect 0.10.1 for the correction", "known_error": "Hydrogen's levels were 0.07 eV from measured ones on average in eight semiconductors; formation energies were 0.5 eV off for Schottky and Frenkel pairs, nearly all in halides, and a like calculation of neutral oxygen vacancies was 0.8 eV off."}, "notes": ["Charges from +1 to −1 were calculated, in a supercell of 80 atoms whose images lie 10.0 Å apart. There, at one mean-value k-point, away from Γ, VASP relaxed eleven defect structures with PBEsol, and then, with r²SCAN, the best at each charge that the defect held. A relaxation stops, often at its first step in the second functional, once it is predicted to gain under 4 meV more in the first or 8 meV in the second, and that gain is counted. One that runs out of steps may have up to 50 meV left. The size correction (after Kumagai and Oba) uses a static permittivity of 10.8 to 11.0 by axis.", "Only its likeliest places were calculated, so a lower one may have been missed. Only the nearest neighbours are listed, so longer bonds may be left out. HSE06 often makes so wide a gap too narrow, by a few tenths of an eV or, in the widest, by over 2 eV, so levels may lie further from one edge or both than is given, and one just inside the true gap may be missed. The edges' error also passes into the formation energies of charged states, and of those with a shallow or localised carrier.", "The remaining notes are on the crystal's structure and ground state.", "The gap of an oxide of Zn, Cd, In or tetravalent Sn in r²SCAN is often half the real one."], "caution": "Some of these results are doubtful; see the notes after them.", "values": {"host_band_gap_eV": 2.66, "stable_charges": [1, 0], "transition_levels": [{"charges": "+1/0", "above_valence_band_eV": 2.63, "below_conduction_band_eV": 0.02, "kind": "shallow donor"}], "formation_energy_with_fermi_level_at_valence_band_top_eV": {"+1": -1.87, "0": 0.77}, "formation_energy_with_fermi_level_in_mid_gap_eV": -0.54, "growth_for_these_energies": {"favours_the_defect": "most", "chemical_potentials_from_elements_at_0_K_eV": {"H": -0.71}, "in_equilibrium_with": ["H₂ gas at 1000 K and 1 bar"]}}, "structure": {"cell": {"a": 14.171, "b": 10.045, "c": 10.043, "beta": 134.84}, "sites": [["In", "4a", 0, 0, 0], ["In", "4e", 0, 0.2204, 0.25], ["In", "4e", 0, 0.7093, 0.25], ["In", "8f", 0.2148, 0.2512, 0.7178], ["In", "8f", 0.2446, 0.4973, 0.5299], ["Ga", "4b", 0, 0.5, 0], ["O", "8f", 0.0841, 0.3729, 0.4545], ["O", "8f", 0.098, 0.1341, 0.7419], ["O", "8f", 0.1269, 0.3665, 0.0392], ["O", "8f", 0.1336, 0.4155, 0.7617], ["O", "8f", 0.1346, 0.1396, 0.2293], ["O", "8f", 0.1398, 0.0983, 0.5065]], "relaxed_in": "r²SCAN", "starting_structure": "an ordered model of a disordered alloy, made by putting other elements into a structure from the Materials Project or the Crystallography Open Database and relaxing it with the learned potential PET-OMat"}, "ground_state": {"method": "r²SCAN", "program": "our DFT code", "energy_above_hull_meV_per_atom": 19, "magnetic_order": "none"}, "notes_on_the_results": {"notes": ["Aligned by the mean electrostatic potential, HSE06's valence-band top lies 0.73 eV below r²SCAN's, and its conduction-band bottom 0.22 eV above r²SCAN's, whose gap is 1.71 eV with the supercell's settings. Unless it is said below, a deep level stays put while those edges move, so its depth changes by that edge's shift.", "The level (+1/0) is shallow: no deeper state of its electron was found by a search that began in PBEsol, and a hydrogen-like model with a calculated band mass of 0.21 free-electron masses binds it by roughly 0.024 eV.", "At a charge of +1, it has 1 O at 0.99 Å.", "With the Fermi level at the valence-band top, the formation energy is 5.34 eV at a charge of −1. By these runs that charge is never stable, and in a larger cell the defect may not keep it.", "H₂ is taken as no richer than at 1000 K and 1 bar, and all else is at 0 K. Steam and hydrogen's other gaseous compounds are counted only as solids at 0 K, so in a crystal that hydrogen reduces easily the true formation energy is higher. With the Fermi level less than 1.87 eV above the valence-band top its energy is below zero, so it would form until it had pushed the Fermi level back."]}, "run_times": {"this_property": ["Our DFT code, r²SCAN single point (40 atoms, 24 k-points): 13 s on 4 vCPUs (AMD EPYC).", "Our DFT code, HSE06 single point with band energies (40 atoms, 3×3×3 k-mesh, bands at 3 k-points): 5.2 min on 32 vCPUs (AMD EPYC).", "Our DFT code, r²SCAN single point with band energies (40 atoms, 32 k-points, bands at 4 k-points): 14 s on 16 vCPUs (AMD EPYC).", "Our DFT code, r²SCAN DFPT Γ-point phonons, permittivity and Born charges with their ground state (40 atoms, 3×3×3 k-mesh, further k-points of its own for the field's response): 6.8 min on 16 vCPUs (AMD EPYC).", "pydefect, finite-size charge corrections, 11 runs: 1 to 2 s each on 4 vCPUs (AMD EPYC), summing to 21 s.", "Its runs, timed or not, include those on the perfect crystal, and any on an element, but not those behind its hull of competing phases."]}}